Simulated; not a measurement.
{"series": "SiCl3N(CH3)2*, on the clean faces of conductors", "what_changes": "the face", "about": "These values are gathered from the members' own records, and the series may have further members that aren't given here. A pair of members is compared in the methods that have both. The methods disagree on it if two put it in opposite orders, each by more than any stated margin, and it's otherwise too close to tell if one is within that margin. Signs are counted likewise. A percentage is null where the mean size is within the margin. Agreement between methods doesn't show that they're right.", "quantities": [{"quantity": "the energy of SiCl3N(CH3)2(g) → SiCl3N(CH3)2*, in eV", "methods_and_checks": ["Plane-wave PAW DFT. rev-vdW-DF2 made the structures and vibrations, from starts that learned potentials proposed, and r²SCAN+rVV10, optB88-vdW and RPBE are single points on those structures. optB88-vdW is close kin to rev-vdW-DF2, so their agreement shows little, and RPBE has no dispersion, so it binds large fragments too weakly. A star marks what is adsorbed. Each fragment is alone in its cell on a clean face, where a film that grows is crowded and rough. Energies are electronic, with no zero-point energy unless they say so. Against 9 binding energies of H, O and small molecules on Ru, Rh and Ir, derived from measurements, the mean absolute error was 0.33 eV (29% of the mean size) in rev-vdW-DF2, 0.49 (43%) in r²SCAN+rVV10, 0.33 (29%) in optB88-vdW and 0.29 (25%) in RPBE. In rev-vdW-DF2, all of them were too strong. RPBE's error is mostly that of NH₃ and two alkanes, which it binds too weakly or not at all. In rev-vdW-DF2, 7 differences between them of over 0.2 eV (0.61 on average) were 25% off, and 100% had the right sign. So rev-vdW-DF2 missed our pass mark (0.2 eV and 25%, with differences under 50% off and 85% right in sign). Trends between faces are barely tested. No measured case had a halogen, a precursor or a large ligand, or was on Mo or a compound."], "members": [{"member": "C49-TiSi₂(021)", "rev-vdW-DF2": -0.68, "r²SCAN+rVV10": -0.7, "optB88-vdW": -0.81, "RPBE": 0.32}, {"member": "C54-TiSi₂(111)", "rev-vdW-DF2": -0.67, "r²SCAN+rVV10": -0.67, "optB88-vdW": -0.79, "RPBE": 0.33}, {"member": "C54-TiSi₂(131)", "rev-vdW-DF2": -1.19, "r²SCAN+rVV10": -1.27, "optB88-vdW": -1.31, "RPBE": 0.19}, {"member": "CoSi(100)", "rev-vdW-DF2": -1.02, "r²SCAN+rVV10": -1.17, "optB88-vdW": -1.12, "RPBE": 0.33}, {"member": "CoSi₂(110)", "rev-vdW-DF2": -0.71, "r²SCAN+rVV10": -0.8, "optB88-vdW": -0.85, "RPBE": 0.38}, {"member": "CoSi₂(111)", "rev-vdW-DF2": -0.64, "r²SCAN+rVV10": -0.66, "optB88-vdW": -0.77, "RPBE": 0.36}, {"member": "CsCl-type RuSi(110)", "rev-vdW-DF2": -0.73, "r²SCAN+rVV10": -0.9, "optB88-vdW": -0.82, "RPBE": 0.62}, {"member": "HfSi(210)", "rev-vdW-DF2": -0.93, "r²SCAN+rVV10": -0.99, "optB88-vdW": -1.03, "RPBE": 0.42}, {"member": "IrSi(011)", "rev-vdW-DF2": -1.07, "r²SCAN+rVV10": -1.3, "optB88-vdW": -1.13, "RPBE": 0.32}, {"member": "MnP-type RhSi(011)", "rev-vdW-DF2": -1.01, "r²SCAN+rVV10": -1.19, "optB88-vdW": -1.11, "RPBE": 0.35}, {"member": "Mo₃Si(110)", "rev-vdW-DF2": -0.8, "r²SCAN+rVV10": -0.87, "optB88-vdW": -0.9, "RPBE": 0.5}, {"member": "Mo₅Si₃(110)", "rev-vdW-DF2": -0.59, "r²SCAN+rVV10": -0.62, "optB88-vdW": -0.73, "RPBE": 0.32}, {"member": "NbSi₂(10-12)", "rev-vdW-DF2": -0.72, "r²SCAN+rVV10": -0.72, "optB88-vdW": -0.83, "RPBE": 0.39}, {"member": "NiSi(010)", "rev-vdW-DF2": -0.67, "r²SCAN+rVV10": -0.77, "optB88-vdW": -0.81, "RPBE": 0.48}, {"member": "NiSi(111)", "rev-vdW-DF2": -0.72, "r²SCAN+rVV10": -0.87, "optB88-vdW": -0.81, "RPBE": 0.61}, {"member": "NiSi₂(111)", "rev-vdW-DF2": -0.61, "r²SCAN+rVV10": -0.63, "optB88-vdW": -0.75, "RPBE": 0.34}, {"member": "PtSi(011)", "rev-vdW-DF2": -0.9, "r²SCAN+rVV10": -1.12, "optB88-vdW": -0.99, "RPBE": 0.42}, {"member": "ScSi(010)", "note": "In DFT 3 of its 5 starts didn't stay whole, and the lowest of those became SiCl2N(CH3)2* + Cl*, so this minimum may be a high and short-lived one, whose energy is no guide to how strongly the face binds it.", "rev-vdW-DF2": -0.98, "r²SCAN+rVV10": -1.0, "optB88-vdW": -1.13, "RPBE": 0.24}, {"member": "TaSi₂(10-12)", "rev-vdW-DF2": -0.73, "r²SCAN+rVV10": -0.75, "optB88-vdW": -0.85, "RPBE": 0.39}, {"member": "TiSi(210)", "rev-vdW-DF2": -0.88, "r²SCAN+rVV10": -0.9, "optB88-vdW": -1.0, "RPBE": 0.27}, {"member": "Ti₅Si₃(0001)", "note": "It has no spin in r²SCAN+rVV10, which would make the slab a stronger magnet. Its energy includes rev-vdW-DF2's change with spin less the clean slab's, of -0.02 eV. It had the program's warning on its electronic state: unconfirmed state. In DFT 1 of its 5 starts didn't stay whole, and the lowest of those became SiCl2N(CH3)2* + Cl*, so this minimum may be a high and short-lived one, whose energy is no guide to how strongly the face binds it.", "rev-vdW-DF2": -1.1, "r²SCAN+rVV10": -1.14, "optB88-vdW": -1.16, "RPBE": 0.44}, {"member": "ZrSi₂(021)", "rev-vdW-DF2": -0.68, "r²SCAN+rVV10": -0.7, "optB88-vdW": -0.81, "RPBE": 0.33}, {"member": "hexagonal MoSi₂(10-11)", "rev-vdW-DF2": -0.66, "r²SCAN+rVV10": -0.68, "optB88-vdW": -0.8, "RPBE": 0.32}, {"member": "tetragonal MoSi₂(110)", "rev-vdW-DF2": -1.71, "r²SCAN+rVV10": -1.53, "optB88-vdW": -1.74, "RPBE": 0.16}, {"member": "tetragonal MoSi₂(112)", "rev-vdW-DF2": -0.96, "r²SCAN+rVV10": -1.04, "optB88-vdW": -1.04, "RPBE": 0.36}, {"member": "tetragonal WSi₂(112)", "rev-vdW-DF2": -0.98, "r²SCAN+rVV10": -1.08, "optB88-vdW": -1.05, "RPBE": 0.37}, {"member": "δ-Ni₂Si(100)", "rev-vdW-DF2": -1.44, "r²SCAN+rVV10": -1.7, "optB88-vdW": -1.5, "RPBE": 0.04}], "agreement": {"margin": 0.05, "all methods but RPBE": {"on_each_member's_sign": {"agree": 27, "disagree": 0}, "on_each_pair's_order": {"agree": 256, "disagree": 4, "too_close_to_tell": 91}}, "all methods": {"on_each_member's_sign": {"agree": 0, "disagree": 26, "too_close_to_tell": 1}, "on_each_pair's_order": {"agree": 134, "disagree": 88, "too_close_to_tell": 129}}, "r²SCAN+rVV10 against rev-vdW-DF2": {"on_each_member's_sign": {"agree": 27, "disagree": 0}, "on_each_pair's_order": {"agree": 270, "disagree": 3, "too_close_to_tell": 78}, "mean_difference": -0.0737, "mean_absolute_difference_as_percent_of_the_mean_size": 9.9, "mean_absolute_difference_in_changes_between_members_as_percent_of_their_mean_size": 35.3}, "optB88-vdW against rev-vdW-DF2": {"on_each_member's_sign": {"agree": 27, "disagree": 0}, "on_each_pair's_order": {"agree": 268, "disagree": 0, "too_close_to_tell": 83}, "mean_difference": -0.106, "mean_absolute_difference_as_percent_of_the_mean_size": 12.0, "mean_absolute_difference_in_changes_between_members_as_percent_of_their_mean_size": 12.7}, "RPBE against rev-vdW-DF2": {"on_each_member's_sign": {"agree": 0, "disagree": 26, "too_close_to_tell": 1}, "on_each_pair's_order": {"agree": 144, "disagree": 62, "too_close_to_tell": 145}, "mean_difference": 1.24, "mean_absolute_difference_as_percent_of_the_mean_size": 140.4, "mean_absolute_difference_in_changes_between_members_as_percent_of_their_mean_size": 86.5}}}]}